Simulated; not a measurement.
{"formula": "Sr2Ag4GaSn3", "space_group": "P-4m2", "property": "Bader charges", "method": {"name": "r²SCAN, with Bader's analysis of the density", "program": "our DFT code", "known_error": "In our tests on over 100 crystals, our DFT code's and VASP's mean charges of an element differed by 0.01 e in the median, and by about 0.3 e at most, in perchlorates, where our DFT code's match a calculation with all the electrons."}, "notes": ["Sites are numbered by element in the order of the structure's list, and are given only where an element's atoms differ by 0.05 e or more.", "A Bader charge is not an oxidation state: in a salt it's usually smaller, and in an alloy it also counts how the atoms share the space.", "Our own script averages the atoms' charges, and gives any maximum of the density on a bond between two like atoms of a non-metal or metalloid to those atoms.", "Electrons between the atoms, as in an electride, count as an atom's unless the density has a maximum there.", "The values leave out spin–orbit coupling."], "values": {"mean_charges_e": {"Sr": 1.42, "Ag": -0.56, "Ga": -0.03, "Sn": -0.19}, "charges_of_unlike_sites_e": {"Ag1": -0.42, "Ag2": -0.42, "Ag3": -0.7, "Sn1": -0.05, "Sn2": -0.26}, "mean_basin_volumes_Å3": {"Sr": 20.6, "Ag": 24.5, "Ga": 22.0, "Sn": 28.1}}, "structure": {"cell": {"a": 4.585, "c": 11.677}, "sites": [["Sr", "2g", 0, 0.5, 0.2496], ["Ag", "1a", 0, 0, 0], ["Ag", "1b", 0.5, 0.5, 0], ["Ag", "2g", 0, 0.5, 0.6316], ["Ga", "1c", 0.5, 0.5, 0.5], ["Sn", "1d", 0, 0, 0.5], ["Sn", "2g", 0, 0.5, 0.8647]], "relaxed_in": "r²SCAN", "starting_structure": "a calculated one from the Alexandria database"}, "ground_state": {"method": "r²SCAN", "program": "our DFT code", "energy_above_hull_meV_per_atom": 40, "magnetic_order": "none"}, "run_times": {"this_property": ["Our DFT code, r²SCAN single point with Bader charges (10 atoms, 384 k-points): 49 s on 4 vCPUs (AMD EPYC)."]}}